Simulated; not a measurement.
{"formula": "ZnGeF4", "space_group": "C2/c", "property": "relaxed structure and formation energy", "method": {"name": "r²SCAN+rVV10", "program": "dft", "known_error": "On layered crystals in our tests, it missed measured formation enthalpies by 0.08 eV per atom and volumes by 1.9% on average; but in 131 F-rich crystals, r²SCAN+rVV10, mostly without a U, made every volume smaller than the measured one, by 6% on average. Its competing phases and elements may have used any of our builds. Put on one zero, their energies agreed within 0.13 meV per atom in nine of ten, but about one magnetic run in fifty ended in another state."}, "notes": ["The hull is built from a list of measured and predicted phases of these elements, in the same method. Most of those were relaxed by a learned potential and then loosely by DFT, which in a few left the potential's cell as it was.", "A label such as F1 counts that element's sites, in the structure's order.", "The formation energy is relative to hcp Zn, diamond Ge and F₂ molecules.", "Our list of phases has no other structure of this formula, so none was compared.", "The gap of a halide in r²SCAN+rVV10 is typically 25 to 35% too narrow, by our tests."], "structure": {"cell": {"a": 6.722, "b": 13.923, "c": 4.52, "beta": 129.4}, "sites": [["Zn", "4e", 0, 0.1885, 0.25], ["Ge", "4e", 0, 0.5921, 0.25], ["F", "8f", 0.1464, 0.3041, 0.6452], ["F", "8f", 0.181, 0.1085, 0.6918]], "relaxed_in": "r²SCAN+rVV10", "before_relaxation": {"source": "a calculated one from the Alexandria database", "space_group": "C2/c", "cell": {"a": 6.963, "b": 14.284, "c": 4.691, "beta": 130.07}, "sites": [["Zn", "4e", 0, 0.1859, 0.25], ["Ge", "4e", 0, 0.5975, 0.25], ["F", "8f", 0.1505, 0.3016, 0.6458], ["F", "8f", 0.1843, 0.1055, 0.6867]]}}, "values": {"formation_energy_eV_per_atom": -2.314, "energy_above_hull_meV_per_atom": 136, "cohesive_energy_eV_per_atom": 3.86, "band_gap_eV": 3.14, "gap_is_direct": false, "least_direct_gap_eV": 3.73, "density_g_per_cm3": 4.35, "volume_Å3_per_atom": 13.62, "magnetic_order": "none", "dimensions_of_bonding": 2, "is_polar": false, "nearest_neighbours_Å": {"Zn–F": 1.9, "Ge–F": 1.97}, "neighbours": {"Zn": "6 F (2 at 1.90, 2 at 2.11 and 2 at 2.13 Å) [ZnF₆ octahedron, uneven bonds, angles 82 to 108°]", "Ge": "4 F (2 at 1.97 and 2 at 2.04 Å) [GeF₄, all to one side, with angles of 85, 86 and 167°]", "F1": "1 Ge at 1.97 Å and 2 Zn at 2.11 and 2.13 Å", "F2": "1 Zn at 1.90 Å and 1 Ge at 2.04 Å (Zn–F–Ge 146°)"}, "shortest_distances_of_other_pairs_Å": {"Zn–Zn": 3.11, "Ge–Ge": 3.42, "Zn–Ge": 3.62}, "lowest_mixture_of_other_formulas": [{"formula": "ZnGeF6", "space_group": "R-3", "share_of_atoms": 0.667, "formation_energy_eV_per_atom": -2.692, "structure_is_by_analogy": true}, {"formula": "ZnF2", "space_group": "P4_2/mnm", "share_of_atoms": 0.25, "formation_energy_eV_per_atom": -2.619, "structure_is_from": "the Materials Project"}, {"formula": "Ge", "share_of_atoms": 0.083}], "energy_above_that_mixture_meV_per_atom": 136}, "notes_on_the_results": {"notes": ["DFT reaches this structure both by itself and after a learned potential has taken the relaxation's first steps. No distortion of lower symmetry was looked for, except any that an order of spins or orbitals brings, so the crystal may be unstable against one.", "Through its 6 F, Zn shares edges with 2 Zn, and corners with 6 Ge. Through its 4 F, Ge shares corners with 6 Zn.", "The strongest bonds, judged by their lengths, form layers, and the shortest contact between those is Ge–Ge at 3.42 Å.", "No moments survive from a start with parallel spins.", "The band gap is indirect, from a point near k = (0.28, 0, 0.1) to a point near k = (0.26, 1, −0.29). The least direct gap lies at a point near k = (0.33, 0, 0.05). Here k is in the reciprocal axes of the conventional cell."]}, "run_times": {"relaxation_and_ground_state": ["The learned potential PET-MAD, first guess at the structure, which DFT may not use (12 atoms): 16 s on 4 vCPUs (AMD EPYC).", "r²SCAN+rVV10 single point, 2 runs (12 atoms, 60 k-points, spin-polarised): 17 s each on 4 vCPUs (AMD EPYC).", "r²SCAN+rVV10 relaxation, 2 runs (12 atoms): 7 s (240 k-points, 2 steps) and 11 s (60 k-points, 10 steps) on 16 vCPUs (AMD EPYC).", "r²SCAN+rVV10 relaxation, 2 runs (12 atoms, 36 k-points): 6 s (4 steps) and 14 s (8 steps) on 4 vCPUs (AMD EPYC).", "r²SCAN+rVV10 single point with band energies (12 atoms, 60 k-points, bands at 124 k-points): 7 s on 16 vCPUs (AMD EPYC).", "r²SCAN+rVV10 single point with band energies, 2 runs (12 atoms, 60 k-points): 9 s (bands at 30 k-points) and 10 s (bands at 51 k-points) on 4 vCPUs (AMD EPYC).", "Together these used 13 vCPU-minutes."]}}